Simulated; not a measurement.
{"formula": "Y3WB7", "space_group": "Cmcm", "property": "surface energy and work function", "of": {"face": "(1 0 0)", "termination": "Y3WB7, with Y3WB7 at 1.73 Å beneath it as cut"}, "method": {"name": "r²SCAN on a slab", "program": "dft", "known_error": "In our r²SCAN tests, work functions were 0.2 eV too low on average and up to 0.7 (37 faces of 16 crystals), and five elements' mean surface energies within 21% of measurement; compounds' are untested."}, "notes": ["The surface stress is rough: in our test on one face of a metal, it went from 0.8 to 1.9 N/m with the mesh and the thickness.", "The cut breaks 36.9 Y–B (2.65 to 2.75 Å), 13.2 W–B (2.33 to 2.37 Å), 13.2 Y–Y (3.46 to 3.47 Å), 2.6 B–B (1.98 Å) and 2.6 W–W (3.47 Å) bonds per nm², for the two new faces together.", "The slab is bare and stoichiometric. A learned potential (PET-OMat) chose its cut and starting positions, from which r²SCAN relaxed it. A reconstruction may have been missed, and no other thickness was tried.", "The values leave out spin–orbit coupling."], "caution": "Some of these results are doubtful; see the notes after them.", "structure": {"cell": {"a": 3.468, "b": 15.999, "c": 9.483}, "sites": [["Y", "4c", 0, 0.2436, 0.25], ["Y", "8f", 0, 0.1066, 0.5602], ["W", "4c", 0, 0.0536, 0.25], ["B", "4c", 0, 0.4563, 0.25], ["B", "8f", 0, 0.2724, 0.5337], ["B", "8f", 0, 0.3655, 0.6473], ["B", "8f", 0, 0.4802, 0.5924]], "relaxed_in": "r²SCAN", "starting_structure": "a measured one from the Crystallography Open Database", "slab": {"atoms": 132, "thickness_A": 10.4, "surface_cell": {"a": 9.48, "b": 16.0, "gamma": 90.0}}}, "values": {"surface_energy_J_per_m2": 2.64, "work_function_eV": 3.93, "tensile_surface_stress_averaged_over_directions_N_per_m": 2.5, "outer_atoms_move_out_from_slab_middle_A": {"B": {"least": -0.26, "greatest": 0.42}, "Y": 0.24, "W": -0.14}}, "ground_state": {"method": "r²SCAN", "program": "dft", "energy_above_hull_meV_per_atom": 0, "magnetic_order": "none"}, "notes_on_the_results": {"notes": ["Relaxing forms new B–B bonds of 1.74 Å in place of severed ones.", "It moves B atoms by up to 1.8 Å, so the values are of a face that has rearranged, and may no longer end as it was cut."]}, "run_times": {"this_property": ["The learned potential PET-OMat, first guess at the structure, which DFT may not use (22 atoms): 13 s on 4 vCPUs (AMD EPYC).", "The learned potential PET-OMat, screening and relaxations of candidate slabs, 4 runs: from 10 s (at most 112 atoms) to 3.9 min (at most 112 atoms, 14 faces) on 16 vCPUs, summing to 6.4 min.", "r²SCAN relaxation in a fixed cell, 3 runs (cell with vacuum): from 40 s (44 atoms, 44 k-points, 6 steps) to 3.3 min (132 atoms, 12 k-points, 9 steps) on 16 vCPUs (AMD EPYC), summing to 6.0 min.", "r²SCAN single point, 6 runs: from 24 s (22 atoms, 784 k-points) to 2.8 min (132 atoms, 24 k-points, cell with vacuum) on 16 vCPUs (AMD EPYC), summing to 7.9 min.", "Together these used 5.4 vCPU-hours.", "These runs were for 3 cuts of its faces together."]}}